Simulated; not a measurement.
{"formula": "CoRh2Al4", "space_group": "P4/mmm", "property": "magnetic moments under pressure", "method": {"name": "r²SCAN, from cells of slightly less and more volume with the shape and atoms relaxed, at 0 K", "program": "dft", "known_error": "In our tests of r²SCAN on three strongly magnetic metals, the net moment's fall with pressure was within 12% of the measured one in two of them, but three times too small in YFe₂, and in 29 crystals whose d ln m/d ln V was 1 or more, another meta-GGA found no magnetic order in half, and typically differed by a factor of two in the rest."}, "notes": ["The remaining notes are on the crystal's structure and ground state.", "r²SCAN puts the magnetic metals Cr, Fe and Co too low in energy beside many of their compounds, so one that has been made can seem unstable, most of all where that element is among its competing phases.", "r²SCAN can give a metal moments that are too large, or that the real one lacks, and can choose the wrong order."], "structure": {"cell": {"a": 4.152, "c": 5.759}, "sites": [["Co", "1a", 0, 0, 0], ["Rh", "1b", 0, 0, 0.5], ["Rh", "1c", 0.5, 0.5, 0], ["Al", "4i", 0, 0.5, 0.2517]], "relaxed_in": "r²SCAN", "starting_structure": "a calculated one from the Alexandria database"}, "values": {"log_moment_slope_with_log_volume": 2.96, "hydrostatic_bulk_modulus_GPa": 159}, "ground_state": {"method": "r²SCAN", "program": "dft", "energy_above_hull_meV_per_atom": 60, "magnetic_order": "antiferromagnetic"}, "notes_on_the_results": {"notes": ["With 2% less and more volume (steps of 0.02 in ln V), and the shape and atoms relaxed, in the same magnetic order, the pressure changes by +3.32 and −3.04 GPa, which is a bulk modulus of 159 GPa. Each 1% of volume changes a by 0.34% and c by 0.32%.", "The integral of the spin density's size, which is 0.21 μB per atom, changes by −6.06% when squeezed and by +5.79% when stretched, so d ln m/d ln V is 2.96."]}, "run_times": {"this_property": ["r²SCAN relaxation in a fixed cell, 5 runs (14 atoms, 432 k-points, spin-polarised): from 16 s (1 step) to 53 s (3 steps) on 16 vCPUs, summing to 2.4 min."]}}